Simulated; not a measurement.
{"material": "CaZn2", "space_group": "P6_3/mmc (194)", "method": "Plane-wave PAW DFT in our DFT code, on a perfect, fully ordered crystal, which may really be disordered, or stable only at another pressure or temperature. The main method, r²SCAN, relaxed it at 0 K within its space group, and searched its primitive cell for a lower electronic or magnetic state. Its Fermi surface is in r²SCAN, PBEsol, LAK (the meta-GGA of Lebeda, Aschebrock and Kümmel) and HSE06, all from that structure and any moments, with no further search. Spin–orbit coupling is left out unless it's named. The interpolated bands were cut into sheets at a row of energies, for a thermal mean at 295 K, and Chambers's formula was summed over the electrons' semiclassical orbits on them, without magnetic breakdown. Except in any section on phonons, the scattering isn't calculated. Every state is assumed to have either the same mean free path λ or the same relaxation time, whose size then cancels from the weak-field Hall coefficient. In r²SCAN, PBEsol, LAK and HSE06 the sheets are the program's coarser ones, since the run with the usual ones failed. The Hall tensors for assumed scattering in r²SCAN, PBEsol, LAK and HSE06, at 295 K, and any bands' parts of them, come instead from further runs, in which our own code summed the weak-field limit of Chambers's formula over the sheets' triangles, with no orbits. Those sheets were cut at the usual accuracy, though in r²SCAN, PBEsol, LAK and HSE06 without the program's optional refinement.", "definitions": "The Hall tensor R is that of E = (R B) × J, and is negative for electrons. Its mean is a third of its trace. The Hall density is 1/|eR|, from that mean, and counts the carriers only for a single round pocket. ρλ is the resistivity times an equal path, and its mean is that of the mean conductivity. The Hall mobility is the size of the mean R over the mean resistivity, so in an anisotropic metal it mixes directions. It's left out where the anisotropy is extreme, or puts it above the mobility for every choice of axes. The ballistic conductance is per area of the named plane. x lies along a, y in the plane of a and b, and z at right angles to both.", "tests": "Our tests, as shares of a Hall tensor's largest component (or of 0.5e-10 m³/C, if that is more), for assumed scattering: in the main method, finer meshes and sheets moved about 4,000 metals' tensors at 0 K by a median 0.3%, about one in 100 by over 10%, and the worst by 56%. Our own sum over the triangles stands in for the orbits where the usual sheets failed, where ρλ differs over tenfold between directions, or where the tensors at 0 and 295 K lie very far apart. In PBEsol, VASP with BoltzTraP2 repeated 131 cells of up to 8 atoms within a median 2.5% for equal paths and 5% for equal times, though a tenth were over about 20% off, and the worst 73%. The finer settings moved the mean transverse magnetoresistance at 100 T nm by a median 0.3% of itself and up to 20%, where it's over 0.001%. HSE06's k-mesh is twice as coarse as the others', and neither it nor the phonons' meshes were tested.", "lab_check": "Our Hall coefficients missed their lab check, which was fixed beforehand for equal paths. In 15 nonmagnetic compounds at room temperature, two of them silicides and none an aluminide, the main method's differed from the measured ones by a median 59%, with one sign wrong, and 5 of 14 elements' signs were wrong too. For equal times the compounds' differed by 57%, with no sign wrong. With the phonons' own scattering they differed by 39%, with no sign wrong, in the 14 that gave a value. Most of the measurements are of films or were read off figures, and three doubtful ones were left out. Other studies of three of our worst misses, which we looked for only afterwards, differ from those used by up to tenfold and lie nearer to ours, so these figures may overstate our errors up to twofold.", "series": ["The Ca–Zn system: Hall coefficients", "Crystals in P6_3/mmc with 2+6 Zn and 4 X in the primitive cell: Hall coefficients", "Crystals in P6_3/mmc with 4 Ca and 2+6 X in the primitive cell: Hall coefficients"], "doubts": ["Some of these results are doubtful; see the notes after them."], "with_the_phonons'_scattering": "Its phonons weren't calculated, so its stability is unchecked too.", "Hall_coefficient_at_295_K_for_assumed_scattering_1e-10_m3_C": {"r²SCAN": {"equal_mean_free_paths": {"field along a": 2.5, "field along c": 0.849, "mean": 1.95}, "equal_relaxation_times": {"field along a": 1.22, "field along c": 1.81, "mean": 1.41}}, "PBEsol": {"equal_mean_free_paths": {"field along a": 3.1, "field along c": 0.859, "mean": 2.35}, "equal_relaxation_times": {"field along a": 1.83, "field along c": 1.82, "mean": 1.83}}, "LAK": {"equal_mean_free_paths": {"field along a": 2.51, "field along c": 1.03, "mean": 2.02}, "equal_relaxation_times": {"field along a": 1.1, "field along c": 2.06, "mean": 1.42}}, "HSE06": {"equal_mean_free_paths": {"field along a": 2.81, "field along c": 1.07, "mean": 2.23}, "equal_relaxation_times": {"field along a": 1.45, "field along c": 1.9, "mean": 1.6}}}, "its_mean_for_equal_paths": {"sign": "All 4 methods with a value have it positive, though they share that assumption.", "range_across_methods_1e-10_m3_C": 0.4, "as_percent_of_their_mean_size": 19.0}, "from_that_mean": {"r²SCAN": {"sign": "as of holes", "Hall_density_1e22_per_cm3": 3.2, "Hall_density_per_atom": 0.624, "Hall_mobility_for_each_nm_of_path_cm2_V_s": 1.31}, "PBEsol": {"sign": "as of holes", "Hall_density_1e22_per_cm3": 2.65, "Hall_density_per_atom": 0.516, "Hall_mobility_for_each_nm_of_path_cm2_V_s": 1.63}, "LAK": {"sign": "as of holes", "Hall_density_1e22_per_cm3": 3.09, "Hall_density_per_atom": 0.602, "Hall_mobility_for_each_nm_of_path_cm2_V_s": 1.34}, "HSE06": {"sign": "as of holes", "Hall_density_1e22_per_cm3": 2.8, "Hall_density_per_atom": 0.546, "Hall_mobility_for_each_nm_of_path_cm2_V_s": 1.51}}, "by_band_in_r²SCAN_for_equal_paths": {"about": "The bands near the Fermi level, upwards in energy, but for those with next to no part. Two that a screw axis sticks together on a face of the zone count as one.", "bands": [{"percent_of_the_conductivity": 1.5, "part_of_the_mean_Hall_coefficient_1e-10_m3_C": 0.475}, {"percent_of_the_conductivity": 66.3, "part_of_the_mean_Hall_coefficient_1e-10_m3_C": 3.35}, {"percent_of_the_conductivity": 28.6, "part_of_the_mean_Hall_coefficient_1e-10_m3_C": -1.21}, {"percent_of_the_conductivity": 3.5, "part_of_the_mean_Hall_coefficient_1e-10_m3_C": -0.671}]}, "magnetoresistance": {"about": "The rise of the resistivity in a field, in % and to no finer than 0.001, for equal paths. It depends only on the field times the path. A mean is over fields and currents along x, y and z. These values have no lab check.", "transverse_mean": {"r²SCAN": {"100 T nm": 2.5, "1000 T nm": 54.0}, "PBEsol": {"100 T nm": 2.9, "1000 T nm": 59.0}, "LAK": {"100 T nm": 2.4, "1000 T nm": 54.0}, "HSE06": {"100 T nm": 2.6, "1000 T nm": 55.0}}, "longitudinal_mean": {"r²SCAN": {"100 T nm": 1.0, "1000 T nm": 15.0}, "PBEsol": {"100 T nm": 1.2, "1000 T nm": 16.0}, "LAK": {"100 T nm": 1.0, "1000 T nm": 15.0}, "HSE06": {"100 T nm": 1.0, "1000 T nm": 16.0}}, "in_r²SCAN_at_100_T_nm": {"field along x": {"current along x": 1.1, "current along y": 2.1, "current along z": 2.7}, "field along y": {"current along x": 2.1, "current along y": 1.1, "current along z": 2.8}, "field along z": {"current along x": 2.6, "current along y": 2.6, "current along z": 0.82}}}, "Fermi_surface": {"r²SCAN": {"rho_lambda_1e-16_ohm_m2": {"along a": 15.3, "along c": 14.1, "mean": 14.9}, "mean_speed_1e5_m_s": 6.6, "ballistic_conductance_1e15_S_m2": {"(0001)": 0.469, "(10-10)": 0.467, "(11-20)": 0.492, "(10-11)": 0.505}}, "PBEsol": {"rho_lambda_1e-16_ohm_m2": {"along a": 14.6, "along c": 14.1, "mean": 14.4}, "mean_speed_1e5_m_s": 6.14, "ballistic_conductance_1e15_S_m2": {"(0001)": 0.481, "(10-10)": 0.488, "(11-20)": 0.511, "(10-11)": 0.521}}, "LAK": {"rho_lambda_1e-16_ohm_m2": {"along a": 15.7, "along c": 14.2, "mean": 15.1}, "mean_speed_1e5_m_s": 6.71, "ballistic_conductance_1e15_S_m2": {"(0001)": 0.463, "(10-10)": 0.455, "(11-20)": 0.481, "(10-11)": 0.495}}, "HSE06": {"rho_lambda_1e-16_ohm_m2": {"along a": 15.4, "along c": 13.7, "mean": 14.8}, "mean_speed_1e5_m_s": 7.58, "ballistic_conductance_1e15_S_m2": {"(0001)": 0.476, "(10-10)": 0.463, "(11-20)": 0.49, "(10-11)": 0.505}}}, "at_0_K": {"Hall_coefficient_1e-10_m3_C": {"r²SCAN": {"equal_mean_free_paths": {"field along a": 2.5, "field along c": 0.858, "mean": 1.96}, "equal_relaxation_times": {"field along a": 1.26, "field along c": 1.77, "mean": 1.43}}}, "largest_change_of_a_component_with_finer_meshes_and_sheets_in_r²SCAN": {"equal_mean_free_paths": {"1e-10_m3_C": 0.007, "percent_of_the_largest_component": 0.3}, "equal_relaxation_times": {"1e-10_m3_C": 0.008, "percent_of_the_largest_component": 0.5}}}, "copper_calculated_likewise": {"Hall_coefficient_at_295_K_1e-10_m3_C": {"with_the_phonons'_scattering": {"r²SCAN": -0.399, "PBEsol": -0.389, "RPBE": -0.477}, "equal_mean_free_paths": {"r²SCAN": -0.357, "PBEsol": -0.358, "LAK": -0.35, "HSE06": -0.375}, "equal_relaxation_times": {"r²SCAN": -0.452, "PBEsol": -0.453, "LAK": -0.444, "HSE06": -0.472}}, "transverse_magnetoresistance_at_100_T_nm_percent": {"r²SCAN": 0.027, "PBEsol": 0.027, "LAK": 0.027, "HSE06": 0.028}}, "structure_in_r²SCAN": {"conventional_cell": {"lengths_A": [5.5415, 5.5415, 8.7893], "angles_deg": [90.0, 90.0, 120.0]}, "primitive_vectors_A": [[5.5415, 0.0, 0.0], [-2.7708, 4.7991, 0.0], [0.0, 0.0, 8.7893]], "fractional_sites": [["Ca", 0.3333, 0.6667, 0.0576], ["Ca", 0.6667, 0.3333, 0.5576], ["Ca", 0.6667, 0.3333, 0.9424], ["Ca", 0.3333, 0.6667, 0.4424], ["Zn", 0.0, 0.0, 0.0], ["Zn", 0.0, 0.0, 0.5], ["Zn", 0.8352, 0.6703, 0.25], ["Zn", 0.3297, 0.1648, 0.25], ["Zn", 0.8352, 0.1648, 0.25], ["Zn", 0.1648, 0.3297, 0.75], ["Zn", 0.6703, 0.8352, 0.75], ["Zn", 0.1648, 0.8352, 0.75]]}, "notes_on_the_results": {"doubts": ["In HSE06 the program warned of a possible lower state, with a gap or unpaired spins, though true metals can get that warning too. None was searched for."]}, "run_times": ["r²SCAN relaxation of the crystal, with a search for lower electronic states, in our DFT code (12 atoms): 58 s on 32 vCPUs (AMD EPYC).", "r²SCAN Fermi sheets at 295 K, with their orbits in a magnetic field, in our DFT code, in which at least one calculation stopped for want of memory: 133 s on 16 vCPUs (Intel Xeon).", "r²SCAN Fermi sheets at 295 K, with their orbits in a magnetic field, in our DFT code (12 atoms): 79 s on 16 vCPUs (AMD EPYC).", "r²SCAN Fermi sheets at 0 K, with their orbits in a magnetic field, in our DFT code, 2 runs (12 atoms): 29 to 73 s each on 16 vCPUs (AMD EPYC, Intel Xeon).", "PBEsol Fermi sheets at 295 K, with their orbits in a magnetic field, in our DFT code, in which at least one calculation stopped for want of memory: 52 s on 16 vCPUs (AMD EPYC).", "PBEsol Fermi sheets at 295 K, with their orbits in a magnetic field, in our DFT code (12 atoms): 82 s on 16 vCPUs (Intel Xeon).", "LAK Fermi sheets at 295 K, with their orbits in a magnetic field, in our DFT code, in which at least one calculation stopped for want of memory: 59 s on 16 vCPUs (AMD EPYC).", "LAK Fermi sheets at 295 K, with their orbits in a magnetic field, in our DFT code (12 atoms): 40 s on 16 vCPUs (AMD EPYC).", "HSE06 Fermi sheets at 295 K, with their orbits in a magnetic field, in our DFT code, in which at least one calculation stopped for want of memory: 75 s on 16 vCPUs (AMD EPYC).", "HSE06 Fermi sheets at 295 K, with their orbits in a magnetic field, in our DFT code (12 atoms): 129 s on 16 vCPUs (Intel Xeon).", "r²SCAN Fermi sheets at 295 K, for the sum over their triangles, in our DFT code (12 atoms): 59 s on 16 vCPUs (AMD EPYC).", "PBEsol Fermi sheets at 295 K, for the sum over their triangles, in our DFT code (12 atoms): 68 s on 16 vCPUs (Intel Xeon).", "LAK Fermi sheets at 295 K, for the sum over their triangles, in our DFT code (12 atoms): 138 s on 16 vCPUs (Intel Xeon).", "HSE06 Fermi sheets at 295 K, for the sum over their triangles, in our DFT code (12 atoms): 46 s on 16 vCPUs (AMD EPYC)."]}